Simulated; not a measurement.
{"step": "AlHCl* → AlH* + Cl*", "face": "θ-CuAl₂(001)", "about": "Part of a network of reactions for the thermal atomic layer deposition of CuAl2 on itself. The slab was cut from the crystal at rev-vdW-DF2's lattice (a = 6.044, c = 4.870 Å), and is 7.1 Å thick, with its lowest 55% of atoms held and Al outermost. In rev-vdW-DF2 it had the lowest surface energy of 29 endings of 9 low-index faces that aren't polar, each in its smallest cell, at chemical potentials midway between those of the film's equilibria with its two neighbouring solids. In rev-vdW-DF2's tests of this slab with Cl, CO and an adatom, a finer k-mesh than the energies' moved an energy of adsorption by up to 0.07 eV (5.8%), a wider cell (where the site was the same) by 0.02 eV (1.8%), and more held layers by 0.10 eV (8.0%), where the percentages are of those energies' mean size. The film is taken to be this form of the crystal, though it may grow in another, or be amorphous.", "method": "Plane-wave PAW DFT in our DFT code. rev-vdW-DF2 made the structures and vibrations, from starts that learned potentials proposed, and r²SCAN+rVV10, optB88-vdW and RPBE are single points on those structures. optB88-vdW is close kin to rev-vdW-DF2, so their agreement shows little, and RPBE has no dispersion, so it binds large fragments too weakly. A star marks what is adsorbed. Each fragment is alone in its cell on a clean face, where a film that grows is crowded and rough. Energies are electronic, with no zero-point energy unless they say so. The slab is Al64Cu24, with its lowest 48 atoms held, in a cell of 1.46 nm² by 25 Å, with a dipole correction. Its k-mesh is 3×3 for structures and 3×3 for energies, which are extrapolated from a Gaussian smearing of 0.2 eV. Each energy had a search for lower electronic states. rev-vdW-DF2's also tested for a magnet, and the other methods have spin only where it found one. Wavenumbers are with the slab held still, so by the reduced mass the stretch of a bond to one of its atoms is too low, by up to about half where that atom is much the lighter. Reactants and products are each at their lowest found, and apart, from runs that aren't among those timed here. Atoms count as bonded within 1.22 times the sum of their covalent radii plus 0.1 Å, and hollows of different stacking aren't told apart.", "search": "The learned potential PET-MAD began 18 scans and 40 guesses with the bonds half made, and refined the lowest, which it also tried at 24 other places. Another learned potential climbed from 32 copies of the lowest tops. DFT tried 3 of the lowest paths, and a lower one may exist. Moves between sites and conformers are taken to be faster than the step. One calculator jumped between all these structures, which is the likely cause of any warning on its trajectory's energy.", "known_errors": ["Against 15 barriers of small molecules on Ru, Rh, Ir and NiAl, derived from measurements (three are those of functionals that match molecular beams, one of them RPBE), the mean absolute error was 0.41 eV (46% of the mean size) in rev-vdW-DF2, 0.50 (55%) in r²SCAN+rVV10, 0.35 (39%) in optB88-vdW and 0.16 (18%) in RPBE. On average rev-vdW-DF2 put the 7 from the gas 0.56 eV (77%) too low, the 5 splittings on the surface 0.29 eV (31%) too low and the 3 recombinations 0.28 eV (22%) too high. In rev-vdW-DF2, 29 differences between them of over 0.2 eV (0.87 on average) were 58% off, and 86% had the right sign. So rev-vdW-DF2 missed our pass mark (0.2 eV and 25%, with differences under 50% off and 85% right in sign). RPBE met it. Trends between faces are barely tested. No measured case had a halogen, a precursor or a large ligand, or was on Mo or a silicide.", "In all 26 whole reactions that were checked against tabulated enthalpies (of metal halides, carbonyls and RuO₄), all four methods put the way from the gaseous precursor to the film too far uphill, by a mean 1.6 to 1.9 eV a molecule (47% to 57% of the mean size). Their spread doesn't show this error, and how it's shared among the steps is unknown.", "A random 162 steps were searched again on PET-MAD alone, about three times as hard and from another seed. In rev-vdW-DF2 its top was over 0.1 eV lower (about 14% of a typical barrier) in 24, and that much higher in 11. Only 10 of the lower ones were converged saddles that lead to the products, and those were at most 0.5 eV lower.", "As a test of the program alone, VASP made r²SCAN+rVV10 single points on the same structures for 1099 steps of smaller fragments without spin. Its barriers differed from our DFT code's by a mean 0.004 eV (0.6% of their mean size), and by at most 0.03."], "outcome": "The top is a saddle that was converged on DFT's forces, with a negative curvature along its mode. DFT relaxations from its two sides gave the structures before and after it. Those could stop at 0.05 eV/Å, so either may be a shelf and no true minimum.", "top_above_the_reactants_eV": {"rev-vdW-DF2": 0.39, "r²SCAN+rVV10": 0.53, "optB88-vdW": 0.47, "RPBE": 0.55, "range": "0.16 eV, 33% of their mean size (0.14 eV without RPBE)"}, "reaction_energy_eV": {"rev-vdW-DF2": 0.02, "r²SCAN+rVV10": 0.12, "optB88-vdW": 0.09, "RPBE": 0.12, "range": "0.10 eV, of values near zero (0.10 eV without RPBE)", "signs": "too near zero to tell"}, "rates": {"about": "By transition-state theory, at kT/h over the highest in free energy of the top and the two sides, with no tunnelling, diffusion or count of equivalent paths. Where two fragments meet, a constant is per site, and is to be multiplied by both coverages. The adsorbate's atoms vibrate harmonically on a rigid slab, with imaginary modes and those under 50 cm⁻¹ raised to that, which understates the entropy of what is loosely bound.", "°C": [200, 300, 400], "forward": {"rev-vdW-DF2_zero_point_change_to_the_top_eV": -0.04, "rev-vdW-DF2_prefactor_over_the_top_at_300_°C_per_s": "1.5e+12", "log10_rate_constant_per_s": {"rev-vdW-DF2": [8.4, 9.1, 9.6], "r²SCAN+rVV10": [6.9, 7.8, 8.5], "optB88-vdW": [7.6, 8.4, 9.0], "RPBE": [6.7, 7.7, 8.4], "range": [1.7, 1.4, 1.2], "range_without_RPBE": [1.5, 1.3, 1.1]}}, "backward": {"rev-vdW-DF2_zero_point_change_to_the_top_eV": -0.01, "rev-vdW-DF2_prefactor_over_the_top_at_300_°C_per_s": "1.4e+12", "log10_rate_constant_per_s": {"rev-vdW-DF2": [8.3, 9.0, 9.5], "r²SCAN+rVV10": [7.8, 8.6, 9.1], "optB88-vdW": [8.2, 8.9, 9.4], "RPBE": [7.7, 8.5, 9.0], "range": [0.6, 0.5, 0.5], "range_without_RPBE": [0.5, 0.4, 0.4]}}}, "in_rev-vdW-DF2": {"apart": {"AlHCl*": "Al to 3 Al; H to 1 Al", "AlH*": "Al to 4 Al and 1 Cu; H to 1 Al", "Cl*": "Cl to 1 Al"}, "along_the_path": {"before": {"eV_against_the_top_on_the_structures_mesh": -0.33, "parting_Al1–Cl2_Å": 2.39, "bonded": "Al to 4 Al and 1 Cu; Cl to 1 Al; H to 1 Al"}, "top": {"eV_against_the_top_on_the_structures_mesh": 0.0, "parting_Al1–Cl2_Å": 3.86, "bonded": "Al to 4 Al and 1 Cu; Cl to 1 Al; H to 1 Al"}, "after": {"eV_against_the_top_on_the_structures_mesh": -0.34, "parting_Al1–Cl2_Å": 5.08, "bonded": "Al to 4 Al and 1 Cu; Cl to 1 Al; H to 1 Al"}}, "at_the_top": {"bonds_to_the_slab_Å": {"Al1–Al(s)": [2.59, 2.67, 2.82, 2.99], "Al1–Cu(s)": [2.63], "Cl2–Al(s)": [2.29], "H3–Al(s)": [1.78]}, "own_bonds_Å": {"Al1–H3": 1.77}, "bader_charge_e": -1.06, "bader_charges_e": {"Al1": 0.59, "Cl2": -0.83, "H3": -0.82}, "work_function_eV": {"clean": 4.06, "with_it": 4.39}, "d_band_centre_of_the_bonded_atoms_when_clean_eV": -3.8, "largest_move_of_a_slab_atom_Å": 0.42, "wavenumbers_cm-1": "63i 76 152 198 214 233 446 1046 1158", "structure_Å": "Al1 0.00 0.00 1.63; Cl2 -1.91 -3.29 2.29; H3 -1.65 0.61 1.83; Cu(s) -0.27 -0.30 -0.97; Al(s) 0.80 1.93 0.10; Al(s) 1.71 -1.51 0.25; Al(s) -2.33 0.69 0.19; Al(s) -1.23 -2.37 0.30"}}, "run_times": ["a search for a fragment's poses with the learned potential PET-MAD (91 atoms): 184 s on 16 vCPUs (AMD EPYC).", "a search for a step's saddles with the learned potential PET-MAD (91 atoms): 922 s on 16 vCPUs (AMD EPYC).", "rev-vdW-DF2 search for a saddle and its ends in our DFT code, with the learned potential PET-MAD choosing the steps (91 atoms): 1,421 s on 16 vCPUs (AMD EPYC).", "rev-vdW-DF2 relaxation of a slab in our DFT code (88 atoms): 45 s on 16 vCPUs (AMD EPYC).", "rev-vdW-DF2 single point on a slab in our DFT code, with a search for lower electronic states, 3 runs (88 to 91 atoms): 29 to 321 s each on 16 vCPUs (AMD EPYC).", "r²SCAN+rVV10 single point on a slab in our DFT code, with a search for lower electronic states, 2 runs (88 to 91 atoms): 112 to 154 s each on 16 vCPUs (AMD EPYC).", "optB88-vdW single point on a slab in our DFT code, with a search for lower electronic states, 2 runs (88 to 91 atoms): 32 to 53 s each on 16 vCPUs (AMD EPYC).", "RPBE single point on a slab in our DFT code, with a search for lower electronic states, 2 runs (88 to 91 atoms): 34 to 41 s each on 16 vCPUs (AMD EPYC).", "searches for saddles and their ends with a learned potential, and not DFT (91 atoms): 22 s on one shared H100.", "rev-vdW-DF2 force constants of an adsorbate by finite differences in our DFT code (91 atoms): 449 s on 16 vCPUs (AMD EPYC)."]}